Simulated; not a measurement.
{"material": "amorphous Sb₃₈Ge₂₉Se₃₃", "nominal_atomic_percent": {"Ge": 29.0, "Sb": 38.0, "Se": 33.0}, "how_its_cells_were_made": "A learned potential (a NEP) cooled 6 melts of about 100 atoms (starting temperature 1200 K) at 0.7 K/ps, under 0.3 GPa, and another, PET-MAD, annealed them. VASP, in r²SCAN+rVV10 without spin, then relaxed each glass's atoms and volume at 0 K. The melts were cooled under a load, which was chosen to bring six trial glasses near their measured densities. So fast a quench leaves more disorder than a real glass has, and the composition may really crystallise or unmix.", "cell": "Number 5 of 6. One cell's values scatter about the glass's.", "atoms_in_the_cell": {"Ge": 29, "Sb": 38, "Se": 33}, "structure": {"method": "A learned potential's quench, last relaxed in r²SCAN+rVV10 by our DFT code.", "cubic_cell_side_angstrom": 14.204, "positions_angstrom": {"Ge": [[11.36, 0.78, 13.87], [5.31, 3.93, 9.02], [0.09, 5.07, 2.68], [3.75, 14.2, 9.77], [9.51, 7.82, 11.16], [11.04, 13.67, 6.8], [3.91, 10.81, 10.94], [7.6, 6.76, 2.4], [9.87, 13.48, 1.11], [3.8, 11.46, 0.24], [13.37, 4.94, 9.21], [4.79, 0.15, 7.52], [7.07, 10.07, 9.32], [11.72, 11.58, 4.14], [13.9, 3.78, 4.87], [5.72, 5.49, 3.39], [2.61, 12.79, 2.0], [7.38, 12.49, 9.8], [11.22, 2.78, 7.69], [4.97, 2.56, 6.95], [12.35, 11.28, 8.51], [4.34, 5.16, 13.03], [5.29, 12.81, 11.02], [9.3, 10.0, 1.86], [7.89, 11.13, 12.48], [6.55, 3.14, 3.6], [0.7, 9.22, 9.82], [6.86, 4.98, 13.11], [4.35, 1.9, 11.14]], "Sb": [[0.57, 0.45, 1.83], [10.2, 2.52, 12.09], [3.22, 7.93, 7.48], [0.98, 9.14, 1.41], [1.11, 13.84, 9.84], [0.87, 7.67, 4.0], [8.04, 5.5, 6.62], [6.5, 6.27, 8.97], [0.86, 3.18, 0.81], [1.05, 1.51, 5.48], [8.34, 5.36, 10.95], [1.37, 2.11, 8.31], [9.73, 5.67, 3.9], [7.92, 9.13, 5.34], [5.55, 13.44, 13.61], [3.94, 8.76, 1.13], [0.34, 4.38, 12.27], [7.16, 13.1, 7.17], [11.71, 5.56, 1.73], [3.37, 3.17, 4.88], [11.52, 0.41, 4.29], [4.49, 12.49, 4.04], [8.82, 0.3, 3.35], [8.83, 2.96, 2.19], [7.79, 2.49, 13.76], [5.88, 10.51, 6.93], [11.89, 8.31, 1.19], [3.28, 7.61, 12.76], [13.68, 13.5, 13.55], [14.1, 5.82, 6.61], [7.5, 2.72, 6.07], [11.78, 4.95, 12.94], [12.04, 7.13, 10.87], [12.44, 8.85, 3.89], [1.71, 9.83, 5.78], [11.32, 3.16, 5.1], [13.36, 9.46, 12.03], [3.73, 3.67, 0.98]], "Se": [[13.35, 9.21, 7.94], [0.77, 11.41, 2.78], [11.94, 2.18, 1.5], [3.42, 4.15, 10.87], [5.41, 8.93, 10.79], [6.84, 9.02, 2.91], [10.86, 4.93, 8.65], [13.11, 2.35, 9.12], [7.99, 11.94, 0.68], [7.63, 6.97, 0.02], [9.21, 11.22, 4.13], [0.49, 1.11, 11.97], [0.76, 6.81, 13.29], [6.61, 2.4, 10.46], [11.0, 7.45, 5.47], [13.35, 13.09, 7.32], [3.14, 13.24, 6.14], [2.42, 10.74, 9.03], [9.04, 8.75, 8.99], [4.86, 1.4, 3.47], [3.83, 9.94, 4.25], [3.82, 1.29, 13.36], [1.72, 7.12, 9.5], [12.37, 11.62, 10.85], [9.03, 13.09, 11.38], [5.85, 6.55, 5.57], [9.99, 0.88, 8.44], [2.49, 5.51, 6.6], [2.24, 11.25, 12.6], [10.2, 11.5, 7.46], [3.51, 5.92, 2.52], [9.75, 9.53, 12.81], [11.55, 11.79, 1.6]]}}, "density": {"method": "The volume that VASP's r²SCAN+rVV10 gave after the learned potential's quench.", "known_error": "It was about 4% under the measured density in 32 chalcogenide glasses and films.", "g_per_cm3": 5.41}, "thermal_conductivity": {"method": "Calculated by the harmonic theory of Allen and Feldman, in r²SCAN+rVV10 without spin, by our plane-wave PAW DFT code. That relaxed the cell's atoms again at its volume, to 0.003 eV/Å, and found its force constants by perturbation theory, at 300 eV and Γ. They were interpolated to 4×4×4 wavevectors. The long-ranged forces of the Born charges are left out in this cell, where the filled and empty levels at that k-point, which may be a defect's, lie within 0.5 eV, and the levels there are smeared by 0.05 eV. A mode's diffusivity sums its couplings to the others by the heat flux, and we gave that sum's delta function a Gaussian's standard deviation of 0.37 meV, which is four spacings of the lower half of the modes. The modes have Bose–Einstein statistics, and the structure is frozen at every temperature. Anharmonicity, the long free paths of sound waves, any electrons' heat and a film's interfaces are left out.", "known_error": "It usually reads low, and it failed its check on changes. For about 35 chalcogenide glasses and films at room temperature, it gave a median of about 0.75 of the measured value, and 0.6 to 1.15 for eight in ten. Most bulk selenides read about 0.7, as did Ge₂Sb₂Te₅, the best-measured film, while one laboratory's films and two Te-rich glasses mostly read high. It followed the changes among bulk Ge–Ga–Se glasses, but among like tellurides it did worse than assuming none. Other temperatures are unchecked, and many such glasses soften or crystallise below 600 K.", "at_300_k_w_per_m_k": 0.18, "along_x_y_and_z_at_300_k_w_per_m_k": [0.169, 0.192, 0.177], "by_temperature_w_per_m_k": {"100 K": 0.165, "150 K": 0.174, "200 K": 0.177, "250 K": 0.179, "300 K": 0.18, "400 K": 0.18, "500 K": 0.181, "600 K": 0.181}}, "run_times": ["r²SCAN+rVV10 relaxation, perturbation theory and Allen–Feldman sums in our DFT code (100 atoms): 1,067 s on 16 vCPUs (AMD EPYC)."]}